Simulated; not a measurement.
{"formula": "(H3O)Ga(H5O2)F5·2H2O", "space_group": "Pc", "property": "refractive index and optical absorption", "method": {"name": "r²SCAN+rVV10 by independent particles, moved to HSE06's gap, without excitons, local fields, phonons or spin–orbit coupling", "program": "dft", "known_error": "In our tests on 54 crystals with direct gaps over 1.2 eV, it missed the refractive index measured below the gap by 3% on average, while Abbe numbers were about a quarter too high, and absorption near the edge was often only half the measured."}, "notes": ["Local fields would lower the index and the absorption most for light polarised perpendicular to its chains.", "The onsets share the error of HSE06's gap. In our tests on 19 crystals other than halides to which it gave over 6 eV, HSE06 missed the measured gap, mostly an edge of absorption, by 0.65 eV on average, and was usually too narrow.", "The remaining notes are on the crystal's structure and ground state.", "The gap in r²SCAN+rVV10 is typically 20 to 30% too narrow, by our tests."], "structure": {"cell": {"a": 7.812, "b": 3.818, "c": 13.468, "beta": 108.34}, "sites": [["Ga", "2a", -0.0009, 0.0123, -0.0009], ["O", "2a", 0.1474, 0.3904, 0.7833], ["O", "2a", 0.4631, 0.3197, 0.167], ["O", "2a", 0.4977, 0.3601, 0.504], ["O", "2a", 0.5264, 0.314, 0.8242], ["O", "2a", 0.8444, 0.3942, 0.2145], ["H", "2a", 0.1669, 0.2294, 0.7304], ["H", "2a", 0.166, 0.2516, 0.8482], ["H", "2a", 0.3406, 0.2122, 0.1508], ["H", "2a", 0.3926, 0.204, 0.4806], ["H", "2a", 0.4759, 0.451, 0.1043], ["H", "2a", 0.4921, 0.4812, 0.2369], ["H", "2a", 0.5146, 0.4329, 0.8864], ["H", "2a", 0.6059, 0.2122, 0.5228], ["H", "2a", 0.6481, 0.2122, 0.8435], ["H", "2a", 0.8295, 0.2518, 0.1507], ["H", "2a", 0.8305, 0.2322, 0.269], ["H", "2a", 0.9958, 0.5051, 0.2488], ["F", "2a", 0.0015, 0.4849, 0.5007], ["F", "2a", 0.163, 0.0213, 0.1359], ["F", "2a", 0.1989, 0.0236, 0.9494], ["F", "2a", 0.8024, 0.018, 0.0507], ["F", "2a", 0.8407, 0.02, 0.8626]], "relaxed_in": "r²SCAN+rVV10", "starting_structure": "a guess, made by putting other elements into another crystal's structure, and relaxing or resizing it with learned potentials"}, "values": {"refractive_index_at_long_wavelengths": 1.41, "electronic_permittivity": 2.0, "refractive_index_at_589_nm": 1.42, "refractive_index_at_589_nm_by_polarisation": {"along b": 1.41, "nearly perpendicular to the bc plane": 1.42, "at 7° from c": 1.43}, "birefringence_at_long_wavelengths": 0.026, "birefringence_at_589_nm": 0.026, "abbe_number": 100, "onset_of_direct_absorption_at_1_per_μm_eV": 8.12, "onset_above_band_gap_eV": 0.37, "onset_of_direct_absorption_at_10_per_μm_eV": 9.24, "direct_absorption_at_589_nm_per_μm": 0, "efficiency_of_an_ideal_solar_cell_0.5_μm_thick_by_direct_absorption_percent": 0.0}, "ground_state": {"method": "r²SCAN+rVV10", "program": "dft", "energy_above_hull_meV_per_atom": 2, "magnetic_order": "none"}, "notes_on_the_results": {"notes": ["Every transition is moved up by 1.44 eV, which makes the least direct gap 7.83 eV, as in HSE06. The band gap in HSE06 is 7.75 eV, and without phonons nothing is absorbed between the two.", "The transition across r²SCAN+rVV10's least direct gap, at Γ, is weak: its Kane energy 2|p|²/m is 0.44 eV, as a mean over polarisations. That is summed over the 2 transitions within about 0.03 eV of the lowest. The first transition at that point whose mean Kane energy is 1 eV or more lies 1.04 eV higher.", "Some polarisation reaches 1 per μm at 8.00 eV, and at 8.26 eV all of them do, a spread of 0.26 eV. The first polarisation lies along a and the last along b, 90° apart.", "Up to 15 eV, the mean ε₂, smoothed by 0.1 eV, has a peak of 0.84 at 10.1 eV."]}, "run_times": {"this_property": ["HSE06 single point with band energies (46 atoms, 18 k-points, bands at 6 k-points): 34 s on 16 vCPUs (Intel Xeon).", "r²SCAN+rVV10 single point with independent-particle optics (46 atoms, 48 k-points, 24-point k-mesh for the optics, 196 bands, k·p interpolation between the k-points): 36 s on 16 vCPUs (Intel Xeon).", "r²SCAN+rVV10 single point with independent-particle optics (46 atoms, 48 k-points, 1 k-point for the optics, 75 empty bands): 46 s on 16 vCPUs (Intel Xeon).", "Together these used 31 vCPU-minutes."]}}